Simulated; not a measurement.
{"formula": "KMnBrCl2", "space_group": "P4/mmm", "property": "magnetic ground state among collinear orders", "method": {"name": "r²SCAN+U+rVV10 (U = 1.7 eV on Mn)", "program": "dft", "known_error": "On oxides and halides with a U in our tests, it told rightly whether a magnet has a net moment or is an antiferromagnet in 158 of 184, missed measured ordered moments by 0.3 μB on average, and gave an order to 10 of 11 that really have none. Its competing phases and elements may have used any of our builds. Put on one zero, their energies agreed within 0.13 meV per atom in nine of ten, but about one magnetic run in fifty ended in another state."}, "notes": ["The moments are spins alone, and a site's is that within a sphere whose radius is about 0.4 of its atom's shortest bond.", "In our tests on five chlorides and bromides, the gap in r²SCAN with a U was up to 1.5 eV too narrow."], "caution": "Some of these results are doubtful; see the notes after them.", "structure": {"cell": {"a": 4.992, "c": 5.357}, "sites": [["K", "1a", 0, 0, 0], ["Mn", "1d", 0.5, 0.5, 0.5], ["Br", "1c", 0.5, 0.5, 0], ["Cl", "2e", 0, 0.5, 0.5]], "relaxed_in": "r²SCAN+U+rVV10 (U = 1.7 eV on Mn)", "starting_structure": "a calculated one from the Alexandria database"}, "values": {"magnetic_order": "antiferromagnetic", "kind_of_order_is_decided_in_this_method": true, "net_moment_μB_per_formula_unit": 0.0, "site_moments_μB": {"Mn": [4.43, -4.43]}, "list_of_orders": [{"order": "the ground state's order (spins opposed in all of the Mn–Mn pairs at 4.99 Å and all at 5.36 Å)", "energy_meV_per_magnetic_atom": -45}, {"order": "spins opposed in half of the Mn–Mn pairs at 4.99 Å and all at 5.36 Å", "energy_meV_per_magnetic_atom": -34}, {"order": "spins opposed in all of the Mn–Mn pairs at 4.99 Å and none at 5.36 Å", "energy_meV_per_magnetic_atom": -32}, {"order": "spins opposed in none of the Mn–Mn pairs at 4.99 Å and all at 5.36 Å", "energy_meV_per_magnetic_atom": -19.7}, {"order": "parallel spins", "energy_meV_per_magnetic_atom": 0}]}, "ground_state": {"method": "r²SCAN+U+rVV10", "program": "dft", "energy_above_hull_meV_per_atom": 40}, "notes_on_the_results": {"notes": ["By their coarse meshes of k-points, the list's energies can be several meV off.", "Spins are opposed in all of the Mn–Mn pairs at 4.99 Å and in all at 5.36 Å. The spins form alternating (111) layers, 2.9 Å apart. The pairs that Br or Cl bridges at over 140° are Mn–Cl–Mn at 4.99 Å (180°), all opposed; and Mn–Br–Mn at 5.36 Å (180°), all opposed.", "This is the lowest state found from six collinear starts. The list's distances and energies, per Mn, are from rougher runs with fewer k-points, on the structure relaxed from parallel spins. With the full k-points, and relaxed only where that promised a gain, this state lies 45 meV per Mn below parallel spins. Relaxing this order promised next to no gain, so its structure is the one to which the parallel start relaxed. The list leaves out further states, from −18.3 up."]}}